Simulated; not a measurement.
{"material": "Cr(110) on MgF₂(100) (rutile structure)", "family": "metal films on oxides and halides", "design": {"metal": "Cr(110)", "substrate": "MgF2(100)"}, "interface": "Cr(110) on MgF₂(100) (rutile structure)", "metal_structure": "bcc", "model": "A clean film on a clean face, at 0 K. It is strained to a common cell with at least six of its atoms to a layer, and never to a smaller one or a multiple of that, even where the two lattices match, so it usually meets the face at many different sites. The work of adhesion is the work to part them, or twice the metal's surface energy if that is less. The contact angle follows from it by the Young–Dupré equation.", "method": "r²SCAN+rVV10 with PAW at 450 eV, in our DFT code. The learned potential PET-MAD searched for the face's reconstruction and the film's placing, and DFT relaxed the lowest that it found, with the ceramic's lower half held and the film's outer layers rigid. There is no dipole correction. Each material's crystal and surface energy, and an insulator's band edges, were calculated once beforehand, and aren't among this design's timed runs.", "check_against_measurements": {"summary": "The work of adhesion was compared with published wetting, mostly read at second hand (Harding 1970, Ogino 1973, Li 1992, Gladkikh 2015, and others). Nearly all is of liquid drops, whose works were divided by 0.78, the median ratio of the liquids' measured tensions to the calculated surface energies. On 46 pairs, changes were 0.73 J/m² off, against 0.84 for predicting none, but changes of substrate alone were no better than predicting none, and Fe, Co and Ni on silica came out about 1 J/m² too low. So the least change is supported only for a change of metal. A single contact angle, fitted to all pairs, does better, at 0.60. Pairs that reacted in the laboratory were left out, though some are allowed here, such as Ti on MgO. The angle was not scored, and the height and the barrier are unchecked. Three pairs that were found later, on Y₂O₃ and BaTiO₃, were missed by 0.4 to 0.6 J/m², and leave those figures nearly as they are. Only 16 of the listed crystals were compared, so the rest are unchecked, as are films of Sb, Bi and compounds.", "properties": {"work of adhesion": {"bar": "missed, with an error in a change of 0.73 J/m² where at most 0.45 was allowed, and 73% of signs right where 80% were needed", "least_change_taken_as_resolved": "0.8 J/m²"}}, "failed": {"a work of adhesion's change between two substrates": "an error in a change of 0.68 J/m², against a bar of 0.45 and 0.60 for predicting no change"}}, "warnings": ["This method makes chromium far too magnetic, with 2.4 to 2.8 μB inside test films and a lattice constant of 2.945 Å in our DFT code, and 2.7 μB and 2.950 Å for the crystal in VASP, against a measured 0.62 μB and 2.884 Å (as quoted by Harris-Lee et al. 2021, arXiv:2103.02532). Held nonmagnetic, in cells of other strains, its surface energy was a quarter higher, and its work to part about 0.1 J/m² higher on three oxides and 1.0 higher on one nitride. So its values needn't be real chromium's.", "The pair was screened for reactions by a potential with no spin, which can miss this metal's."], "work_of_adhesion_J_per_m2": 0.7, "work_to_part_J_per_m2": 0.7, "work_to_part_before_sides_relax_J_per_m2": 1.08, "work_to_part_by_PET_MAD_J_per_m2": 0.63, "given_back_as_sides_relax_J_per_m2": {"film": 0.05, "ceramic": 0.32}, "contact_angle_degrees": 141, "metal_surface_energy_J_per_m2": 3.13, "ceramic_surface_energy_mean_of_both_faces_J_per_m2": 1.01, "first_layer_above_highest_ceramic_atom_angstrom": 1.91, "first_layer_to_nearest_ceramic_atom": {"Cr–F": {"least_angstrom": 2.06, "mean_angstrom": 2.7, "film_atoms": 12, "film_atoms_near_the_least": 6, "near_means_within_angstrom": 0.35}, "Cr–Mg": {"least_angstrom": 3.0, "mean_angstrom": 3.18, "film_atoms": 12, "film_atoms_near_the_least": 10, "near_means_within_angstrom": 0.35}}, "in_the_top_angstrom_of_a_cell_of_the_bare_face": "1 F and 1 Mg", "area_angstrom2": 69.9, "film_principal_strains": [0.0149, -0.0636], "angle_as_laid_between_film_shortest_in_plane_bond_and_face_shortest_repeat_degrees": 0.0, "k_mesh": [5, 2, 1], "electron_barrier_with_HSE06_edges_eV": 2.85, "ceramic_HSE06_gap_on_its_mesh_eV": 9.54, "barrier_range_over_the_middle_atoms_eV": 0.14, "barrier_definition": "The bulk's HSE06 conduction edge, lined up on the electrostatic potential at the slab's middle atoms, less the slab's r²SCAN+rVV10 Fermi level. The range is the span of those atoms' line-ups. That span is between single sites of a thin, relaxed slab, and isn't the mean's error. In 173 test designs the innermost atoms alone moved the mean by at most about 0.25 eV.", "bulk_HSE06_and_r2SCAN_edges_seconds_on_16_CPUs": 7, "structure_relaxed_by_PET_MAD": {"cell_angstrom": [[-4.604, 3.038, 0.0], [-9.209, -9.115, 0.0], [0.0, 0.0, 27.705]], "elements": ["F", "F", "F", "F", "F", "Mg", "Mg", "Mg", "Mg", "Mg", "F", "F", "F", "F", "F", "F", "F", "F", "F", "F", "Mg", "Mg", "Mg", "Mg", "Mg", "F", "F", "F", "F", "F", "F", "F", "F", "F", "F", "Mg", "Mg", "Mg", "Mg", "Mg", "F", "F", "F", "F", "F", "F", "F", "F", "F", "F", "Mg", "Mg", "Mg", "Mg", "Mg", "F", "F", "F", "F", "F", "Cr", "Cr", "Cr", "Cr", "Cr", "Cr", "Cr", "Cr", "Cr", "Cr", "Cr", "Cr", "Cr", "Cr", "Cr", "Cr", "Cr", "Cr", "Cr", "Cr", "Cr", "Cr", "Cr", "Cr", "Cr", "Cr", "Cr", "Cr", "Cr", "Cr", "Cr", "Cr", "Cr", "Cr", "Cr", "Cr", "Cr", "Cr", "Cr", "Cr", "Cr", "Cr", "Cr", "Cr", "Cr", "Cr", "Cr", "Cr"], "positions_angstrom": [[-12.186, -6.079, 5.5], [-7.582, -3.041, 5.5], [-7.582, -6.079, 5.5], [-2.977, -0.003, 5.5], [-7.582, -0.003, 5.5], [-11.575, -4.56, 6.459], [-6.971, -1.522, 6.459], [-6.971, -4.56, 6.459], [-2.367, 1.516, 6.459], [-2.367, -1.522, 6.459], [-10.506, -6.078, 7.314], [-5.902, -3.04, 7.314], [-10.506, -3.04, 7.314], [-1.298, -0.002, 7.314], [-5.902, -0.002, 7.314], [-8.266, -7.597, 7.907], [-8.266, -1.52, 7.907], [-8.266, -4.559, 7.907], [-3.661, 1.518, 7.907], [-3.661, -1.52, 7.907], [-9.207, -6.077, 8.783], [-4.603, -3.039, 8.783], [-9.207, -3.039, 8.783], [-4.603, 3.037, 8.783], [-4.603, -0.001, 8.783], [-10.117, -4.557, 9.692], [-5.513, -1.519, 9.692], [-5.513, -4.557, 9.692], [-10.117, -7.596, 9.692], [-5.513, 1.519, 9.692], [-12.46, -6.075, 10.249], [-7.835, -3.04, 10.252], [-7.845, -6.072, 10.25], [-3.253, -0.007, 10.258], [-3.24, -3.041, 10.261], [-11.487, -4.555, 11.082], [-6.885, -1.522, 11.101], [-6.874, -4.557, 11.097], [-2.29, 1.519, 11.083], [-2.288, -1.522, 11.107], [-10.511, -6.081, 11.903], [-5.924, -3.027, 11.999], [-10.504, -3.042, 11.93], [-1.32, 0.0, 11.939], [-5.939, -0.009, 12.006], [-8.166, -7.588, 12.628], [-8.186, -1.534, 12.643], [-8.172, -4.559, 12.627], [-3.588, 1.529, 12.631], [-3.62, -1.523, 12.651], [-9.215, -6.072, 13.374], [-4.603, -3.073, 13.454], [-9.218, -3.073, 13.425], [-0.007, 0.032, 13.401], [-4.603, 0.023, 13.446], [-10.299, -4.615, 14.068], [-5.598, -1.511, 14.34], [-5.661, -4.637, 14.14], [-10.265, -7.556, 14.084], [-5.644, 1.597, 14.163], [-14.662, -6.933, 16.185], [-17.019, -5.382, 16.342], [-19.443, -8.836, 16.248], [-21.71, -12.436, 16.343], [-17.122, -10.393, 16.329], [-23.959, -10.813, 16.117], [-12.446, -5.88, 16.346], [-14.702, -4.358, 16.131], [-17.026, -7.897, 16.331], [-19.426, -11.294, 16.172], [-19.292, -6.392, 16.268], [-21.751, -9.885, 16.337], [-13.603, -5.12, 18.145], [-15.87, -3.558, 18.142], [-18.209, -7.135, 18.145], [-20.513, -10.648, 18.159], [-15.883, -8.633, 18.15], [-22.837, -9.149, 18.16], [-18.195, -4.606, 18.156], [-15.87, -6.102, 18.155], [-18.229, -9.657, 18.144], [-20.49, -13.17, 18.139], [-20.512, -8.127, 18.158], [-22.829, -11.694, 18.148], [-14.754, -6.869, 20.122], [-17.056, -5.35, 20.122], [-19.358, -8.894, 20.122], [-21.661, -12.439, 20.122], [-17.056, -10.414, 20.122], [-23.963, -10.92, 20.122], [-12.452, -5.856, 20.122], [-14.754, -4.337, 20.122], [-17.056, -7.882, 20.122], [-19.358, -11.426, 20.122], [-19.358, -6.363, 20.122], [-21.661, -9.907, 20.122], [-13.603, -5.097, 22.205], [-15.905, -3.578, 22.205], [-18.208, -7.122, 22.205], [-20.51, -10.667, 22.205], [-15.905, -8.641, 22.205], [-22.812, -9.148, 22.205], [-18.207, -4.59, 22.205], [-15.905, -6.11, 22.205], [-18.207, -9.654, 22.205], [-20.51, -13.199, 22.205], [-20.51, -8.135, 22.205], [-22.812, -11.68, 22.205]]}, "structure_relaxed_by_DFT": {"cell_angstrom": [[-4.604, 3.038, 0.0], [-9.209, -9.115, 0.0], [0.0, 0.0, 27.705]], "elements": ["F", "F", "F", "F", "F", "Mg", "Mg", "Mg", "Mg", "Mg", "F", "F", "F", "F", "F", "F", "F", "F", "F", "F", "Mg", "Mg", "Mg", "Mg", "Mg", "F", "F", "F", "F", "F", "F", "F", "F", "F", "F", "Mg", "Mg", "Mg", "Mg", "Mg", "F", "F", "F", "F", "F", "F", "F", "F", "F", "F", "Mg", "Mg", "Mg", "Mg", "Mg", "F", "F", "F", "F", "F", "Cr", "Cr", "Cr", "Cr", "Cr", "Cr", "Cr", "Cr", "Cr", "Cr", "Cr", "Cr", "Cr", "Cr", "Cr", "Cr", "Cr", "Cr", "Cr", "Cr", "Cr", "Cr", "Cr", "Cr", "Cr", "Cr", "Cr", "Cr", "Cr", "Cr", "Cr", "Cr", "Cr", "Cr", "Cr", "Cr", "Cr", "Cr", "Cr", "Cr", "Cr", "Cr", "Cr", "Cr", "Cr", "Cr", "Cr", "Cr"], "positions_angstrom": [[-12.186, -6.079, 5.5], [-7.582, -3.041, 5.5], [-7.582, -6.079, 5.5], [-2.977, -0.003, 5.5], [-7.582, -0.003, 5.5], [-11.575, -4.56, 6.459], [-6.971, -1.522, 6.459], [-6.971, -4.56, 6.459], [-2.367, 1.516, 6.459], [-2.367, -1.522, 6.459], [-10.506, -6.078, 7.314], [-5.902, -3.04, 7.314], [-10.506, -3.04, 7.314], [-1.298, -0.002, 7.314], [-5.902, -0.002, 7.314], [-8.266, -7.597, 7.907], [-8.266, -1.52, 7.907], [-8.266, -4.559, 7.907], [-3.661, 1.518, 7.907], [-3.661, -1.52, 7.907], [-9.207, -6.077, 8.783], [-4.603, -3.039, 8.783], [-9.207, -3.039, 8.783], [-4.603, 3.037, 8.783], [-4.603, -0.001, 8.783], [-10.117, -4.557, 9.692], [-5.513, -1.519, 9.692], [-5.513, -4.557, 9.692], [-10.117, -7.596, 9.692], [-5.513, 1.519, 9.692], [-12.445, -6.076, 10.212], [-7.822, -3.042, 10.22], [-7.829, -6.073, 10.215], [-3.242, -0.008, 10.222], [-3.23, -3.042, 10.228], [-11.486, -4.559, 11.087], [-6.883, -1.525, 11.103], [-6.87, -4.561, 11.102], [-2.294, 1.519, 11.089], [-2.293, -1.521, 11.111], [-10.506, -6.084, 11.87], [-5.915, -3.032, 11.961], [-10.496, -3.045, 11.895], [-1.321, 0.001, 11.898], [-5.943, -0.009, 11.968], [-8.199, -7.598, 12.558], [-8.195, -1.537, 12.585], [-8.185, -4.576, 12.569], [-3.624, 1.526, 12.567], [-3.64, -1.512, 12.596], [-9.209, -6.088, 13.346], [-4.586, -3.068, 13.414], [-9.197, -3.081, 13.373], [-0.012, 0.027, 13.363], [-4.618, 0.031, 13.419], [-10.296, -4.609, 14.035], [-5.601, -1.528, 14.309], [-5.637, -4.635, 14.122], [-10.309, -7.566, 14.047], [-5.702, 1.603, 14.12], [-14.71, -6.888, 16.138], [-17.053, -5.342, 16.256], [-19.472, -8.848, 16.25], [-21.729, -12.386, 16.298], [-17.148, -10.391, 16.277], [-24.016, -10.834, 16.086], [-12.473, -5.82, 16.276], [-14.74, -4.301, 16.091], [-17.069, -7.893, 16.259], [-19.48, -11.34, 16.142], [-19.346, -6.382, 16.252], [-21.77, -9.863, 16.296], [-13.635, -5.101, 18.32], [-15.916, -3.554, 18.316], [-18.228, -7.117, 18.337], [-20.551, -10.639, 18.344], [-15.928, -8.625, 18.333], [-22.875, -9.146, 18.332], [-18.228, -4.592, 18.322], [-15.909, -6.091, 18.312], [-18.255, -9.649, 18.333], [-20.537, -13.167, 18.329], [-20.558, -8.116, 18.355], [-22.863, -11.68, 18.329], [-14.785, -6.859, 20.43], [-17.087, -5.34, 20.43], [-19.389, -8.884, 20.43], [-21.691, -12.429, 20.43], [-17.087, -10.404, 20.43], [-23.994, -10.91, 20.43], [-12.483, -5.846, 20.43], [-14.785, -4.327, 20.43], [-17.087, -7.872, 20.43], [-19.389, -11.416, 20.43], [-19.389, -6.353, 20.43], [-21.691, -9.897, 20.43], [-13.634, -5.087, 22.512], [-15.936, -3.568, 22.512], [-18.238, -7.112, 22.512], [-20.54, -10.657, 22.512], [-15.936, -8.631, 22.512], [-22.842, -9.138, 22.512], [-18.238, -4.58, 22.512], [-15.936, -6.099, 22.512], [-18.238, -9.644, 22.512], [-20.54, -13.188, 22.512], [-20.54, -8.125, 22.512], [-22.842, -11.669, 22.512]]}, "run_times": ["search of a film's placings with PET-MAD (108 atoms): 58 s on 16 vCPUs (Intel Xeon).", "r²SCAN+rVV10 relaxation of a slab in our DFT code (108 atoms): 243 s on 60 vCPUs (AMD EPYC).", "r²SCAN+rVV10 relaxation of a slab in our DFT code, 5 runs (48 to 60 atoms): 42 to 192 s each on 16 vCPUs (AMD EPYC).", "r²SCAN+rVV10 levels of a slab in our DFT code (108 atoms): 102 s on 60 vCPUs (AMD EPYC)."]}